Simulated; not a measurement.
{"formula": "Sr2RhSi3", "space_group": "Fmmm", "property": "electric field gradients and quadrupole couplings", "method": {"name": "r²SCAN", "program": "dft", "known_error": "In our tests on 74 crystals, 83 quadrupole couplings of various elements lay typically 10% from the measured ones, and within 25% four times in five, though small ones can be far off."}, "notes": ["The gradients are for atoms at rest. Vzz is the tensor's principal value of largest size. A coupling is the size of eQVzz/h, for the isotope's tabulated quadrupole moment Q (Stone, IAEA, INDC(NDS)-0833, 2021). A site's number counts its element's sites in the structure's order."], "caution": "Some of these results are doubtful; see the notes after them.", "values": {"sites": {"Sr1": {"Vzz_1e21_V_per_m2": -4.17, "asymmetry": 0.91, "Vzz_axis": "along b", "isotope": "87Sr", "quadrupole_coupling_size_MHz": 30.8, "highest_NQR_line_MHz": 4.77}, "Sr2": {"Vzz_1e21_V_per_m2": 3.4, "asymmetry": 0.86, "Vzz_axis": "along a", "isotope": "87Sr", "quadrupole_coupling_size_MHz": 25.1, "highest_NQR_line_MHz": 3.92}, "Rh": {"Vzz_1e21_V_per_m2": 10.1, "asymmetry": 0.04}, "Si1": {"Vzz_1e21_V_per_m2": -2.5, "asymmetry": 0.19}, "Si2": {"Vzz_1e21_V_per_m2": -2.49, "asymmetry": 0.25}}}, "structure": {"cell": {"a": 8.242, "b": 9.419, "c": 14.272}, "sites": [["Sr", "8f", 0.25, 0.25, 0.25], ["Sr", "8h", 0, 0.2466, 0], ["Rh", "8i", 0, 0, 0.1665], ["Si", "8i", 0, 0, 0.3299], ["Si", "16n", 0.2454, 0, 0.0851]], "relaxed_in": "r²SCAN", "starting_structure": "a calculated one from the Alexandria database"}, "ground_state": {"method": "r²SCAN", "program": "dft", "energy_above_hull_meV_per_atom": 55, "magnetic_order": "none"}, "notes_on_the_results": {"notes": ["At Rh, Si1 and Si2, a coarser mesh of k-points may change the gradient by up to a quarter, or by 0.04 × 10²¹ V/m² where it is small.", "Where the asymmetry is near 1, Vzz's sign and axis say little."]}, "run_times": {"this_property": ["r²SCAN single point with electric field gradients, 2 runs (12 atoms): 7 s (360 k-points) and 15 s (720 k-points) on 16 vCPUs (AMD EPYC)."]}}